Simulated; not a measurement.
{"formula": "Cr2SiO4", "space_group": "Fddd", "property": "the elastic constants, and the bulk, shear and Young's moduli", "method": {"name": "small strains, starting from the crystal as relaxed in RPBE", "program": "our DFT code", "run_in": "RPBE", "as_run": ["Our DFT code strained the relaxed crystal, in RPBE."], "by_quantity": ["bulk modulus: RPBE, Hill's mean"], "in_general": "The cell is strained slightly along each independent direction, its atoms are relaxed, and the elastic constants are read from the stresses, in the ground state's own method and magnetic order. The moduli are Hill's means for a dense polycrystal at 0 K. They say how a perfect crystal gives at first, and nothing of when it yields or breaks. Our DFT code, VASP or ABINIT gives the forces and stresses, and our own scripts fit the constants to them. Outside our DFT code they also relax the atoms, and they correct VASP's stress for its cutoff."}, "notes": ["Our DFT code strained the relaxed crystal, in RPBE."], "caution": "Some of these results are doubtful; see the notes after them.", "structure": {"origin_choice": 2, "cell": {"a": 5.769, "b": 10.391, "c": 11.147}, "sites": [["Cr", "16f", 0.125, 0.5018, 0.125], ["Si", "8a", 0.125, 0.125, 0.125], ["O", "32h", 0.0473, 0.2771, 0.4513]], "relaxed_in": "RPBE", "starting_structure": "a measured one from the Crystallography Open Database"}, "values": {"bulk_modulus_in_GPa": 84, "shear_modulus_in_GPa": 52, "Young's_modulus_in_GPa": 128}, "notes_on_the_results": {"notes": ["Elastic constants in GPa (atoms relaxed under strains of about 1%, x along a and y in the plane of a and b): C₁₁ = 277, C₁₂ = 39.8, C₁₃ = 131, C₂₂ = 50.1, C₂₃ = 49.3, C₃₃ = 297, C₄₄ = 39.1, C₅₅ = 78.8, C₆₆ = 45.6.", "A polycrystal, by Hill's mean: bulk modulus 83.9 GPa, shear modulus 51.5 GPa, Young's modulus 128 GPa, Poisson's ratio 0.25. The crystal is so anisotropic that the mean is only a rough guide, since Reuss's and Voigt's bounds put the bulk modulus between 49.6 and 118 GPa and the shear modulus between 43.5 and 59.6 GPa."]}, "run_times": {"this_calculation": ["Our DFT code, RPBE relaxation in a fixed cell for the elastic constants, 7 runs (14 atoms, 5×5×5 k-mesh, spin-polarised): from 7 s (1 step) to 33 s (6 steps) on 16 vCPUs, summing to 2.3 min."]}}